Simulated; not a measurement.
{"subject": "A step of wet etching: the Ge–O bond of Ge(OH)₃–OGe(OH)₃, attacked in water by HO₂⁻, keeping its O–O bond, with 3 further water molecules", "context": "The cluster is a free molecule that stands for one site of GeO₂, with no lattice to hold it. The etchant is met in the SC-1 clean. Clusters and etchants are crossed systematically, so this needn't be a workable etch, and one step's rate isn't a film's etch rate.", "cluster_smiles": "[OH][Ge]([OH])([OH])[O:2][Ge:1]([OH])([OH])[OH]", "etchant_smiles": "[O-:3]O", "numbered_atoms": "1 is the centre, 2 leaves it, and 3 or an atom like it attacks. Protons on N, O, S and halogens are free to move, so the names are of the starting forms.", "total_charge": -1, "method": {"search": "A learned potential (OrbMol-v2), with a correction for the solvent that we fitted to DFT, searched at random for the complexes, intermediates and saddles, with protons passing directly or by way of the other molecules. It kept only paths on which the named etchant breaks the named bond, though a water may bind the centre too, and which leave the cluster's other bonds whole. So an attack by another of the molecules, on another bond or on a capping group may be faster. Most of that search ran on a quicker network that we taught to copy the potential, which then refined the lowest. All structures are closed shells, so no path by way of radicals, or of the solid's own electrons and holes, was searched.", "structures_and_vibrations": "B3LYP-D4 in PySCF, in a C-PCM continuum of water with SMD's radii (but at least 2 Å for metals), then converged the lowest candidates, followed each saddle downhill to both its ends by relaxations in short steps, and gave the vibrations, by differences of its forces. Its basis is def2-SVP on H to F, and def2-TZVP on heavier atoms without the main groups' f functions, with diffuse functions on N, chalcogens and halogens. Every structure, vibration and energy here is from DFT or beyond. ", "energies": "Final energies are single points by PySCF, in the def2-TZVPD basis with density fitting, in SMD's continuum of water at 25 °C, with SMD18's radii for Br and I and at least 2 Å for each metal. Elements past Kr have def2's scalar-relativistic core potentials, and there is no other relativity, no spin–orbit coupling and no counterpoise correction. The second continuum is C-PCM, with 1.2 times the van der Waals radii (1.32 Å for H, and at least 2.4 Å for metals) and no surface tensions. The values in a vacuum are on the same structures. There most ions with two or more negative charges don't bind their last electrons, which only the basis holds in. CCSD(T) is a composite estimate of its basis limit in a vacuum, with ωB97M-V's solvation energy added: Hartree–Fock in quadruple zeta, MP2's correlation extrapolated from triple and quadruple zeta (both by PySCF), and Psi4's DLPNO-CCSD(T) less its local MP2 in triple zeta, with its normal cut-offs, but for a tight one on pairs and looser ones on triples. The bases are jun-cc-pV(n+d)Z for H, B to F and Al to Cl, cc-pwCVnZ for the d block, and aug-cc-pwCVnZ less its highest diffuse shell for the heavier p block, with core potentials from Cu on. The d block's outer cores and the heavier p block's d shells are correlated, and other cores are frozen. On 14 small reactions of ours, the local approximation was 0.014 eV (0.6% of their mean size) from canonical CCSD(T) on average, and at most 0.04 eV (3%), and bound every complex a little too weakly.", "charges_and_bond_orders": "Charges, Wiberg's bond orders (both in intrinsic atomic orbitals) and frontier levels are ωB97M-V's in SMD. Atoms are numbered by their lines in that point's own structure, and angles are in degrees.", "free_energies": "A free energy adds to each method's energy the zero-point and thermal terms of a rigid rotor and harmonic oscillator, with Grimme's free-rotor entropy for soft modes, at 1 mol/L. Each state is the lowest arrangement that was found for it, with no symmetry number or entropy of conformers, so values are for one bond. Changes of conformer and of hydrogen bonds, the moves of protons away from an intermediate's centre or within the reactants' and products' complexes, and a metal's uptake of water are all taken to be fast.", "barriers_and_rates": "The barrier is the largest rise in free energy along the path, from the separate reactants, their complex, or any intermediate that is reached before that rise's top. B3LYP-D4, with estimated thermal terms, judges which minima off the path are so reached. But where such a minimum seemed deep enough to raise the barrier, and its way in lay within about 30 kJ/mol of that top, ωB97M-V at 25 °C settles it for all methods. Every method's barrier is along the path that is lowest by ωB97M-V, which needn't be its own lowest. Rates are Eyring's, with no tunnelling or recrossing. The continuum is that of pure water at 25 °C at every temperature, which is a rough stand-in for a hot or concentrated bath, and its own entropy is counted in the energy. Bringing molecules together costs a gas's entropy here, so a barrier from the separate reactants probably grows too fast with temperature, by roughly 15 kJ/mol in 100 K, and these rates give no reliable activation energy."}, "known_errors": "These calculations missed their check against measurements, in every method. On 31 measured rates of molecules in water, ωB97M-V's barriers are 13 kJ/mol (17%) off on average, which is over a hundredfold in rate. It orders 49 of 53 clearly different pairs of molecules' rates rightly, but its differences are about as far off as the measured ones are large. Against 19 etch rates of Si, Ge and their compounds, each taken as one site's barrier, it's 27 kJ/mol (30%) off, and orders only 16 of 21 clear pairs rightly, so it doesn't predict selectivities. Its 22 activation energies are 30 kJ/mol (51%) too low on average. No molecule tested an oxidation, fluoride's attack on Si, or any bond of Si or Ge but Si–O, and nothing tested HfO₂, ZrO₂, a low-k film or any III–V compound but AlN. In our own tests, three new searches in place of the one, with an earlier and less thorough way of following them up, moved 102 barriers by 4 kJ/mol (6%) on average, 13 of them by over 10, and by at most 26. Converging and vibrating the structures again in a triple-zeta basis on every atom moved 21 smaller cases' barriers by 1.2 kJ/mol (1.4%) on average, and by at most 4. The forces leave out the grid's response. Adding it, on a finer grid, moved 34 structures' free energies by 0.3 kJ/mol on average (0.4% of a typical barrier), and by at most 3.", "separate_reactants": {"about": "The zero of every level is the cluster alone at 1 mol/L, and the etchant together with its waters at 1 mol/L, each in the continuum. The etchant's waters are arranged as in a further search, for forms with fewer hydrogen bonds, whose softer vibrations lower the free energy. ", "cluster": {"centre": "Ge6", "centre's_charge": 1.8, "centre's_neighbours": [{"atoms": "Ge6–O5", "group": "O(Ge), which leaves", "length_ang": 1.78, "bond_order": 0.73, "charge": -0.94, "hydrogen_bonds_accepted": 0}, {"atoms": "Ge6–O7", "group": "OH", "length_ang": 1.769, "bond_order": 0.79, "charge": -0.87, "hydrogen_bonds_accepted": 0, "angle_from_the_leaving_atom": 110}, {"atoms": "Ge6–O8", "group": "OH", "length_ang": 1.774, "bond_order": 0.78, "charge": -0.88, "hydrogen_bonds_accepted": 0, "angle_from_the_leaving_atom": 110}, {"atoms": "Ge6–O9", "group": "OH", "length_ang": 1.768, "bond_order": 0.79, "charge": -0.87, "hydrogen_bonds_accepted": 0, "angle_from_the_leaving_atom": 111}], "highest_filled_eV": -11.494, "lowest_empty_eV": 0.254}, "etchant_with_its_waters": {"molecules": "HO₂⁻ + 3 H₂O", "highest_filled_eV": -8.871, "imaginary_modes_counted_as_real_per_cm": ["54i"]}}, "mechanism": "associative: the centre takes a new group, and the bond breaks afterwards", "lowest_path_found": [{"point": "the reactants' complex", "molecules": "Ge₂H₅O₇⁻ + H₂O₂ + 3 H₂O", "free_energy_at_25_C_kJ_per_mol": {"ωB97M-V": -4.1, "PBE0-D3(BJ)": -12.1, "r²SCAN-D4": -17.5, "LC-ωPBE-D3(BJ)": 1.3, "ωB97M-V in C-PCM": -17.4}, "energy_without_thermal_terms_by_ωB97M-V_kJ_per_mol": -100.4, "centre": "Ge6", "centre's_charge": 1.72, "centre's_neighbours": [{"atoms": "Ge6–O5", "group": "O(Ge), which leaves", "length_ang": 1.8, "bond_order": 0.68, "charge": -0.95, "hydrogen_bonds_accepted": 0}, {"atoms": "Ge6–O7", "group": "OH", "length_ang": 1.79, "bond_order": 0.74, "charge": -0.91, "hydrogen_bonds_accepted": 0, "angle_from_the_leaving_atom": 106}, {"atoms": "Ge6–O8", "group": "OH", "length_ang": 1.794, "bond_order": 0.74, "charge": -0.89, "hydrogen_bonds_accepted": 0, "angle_from_the_leaving_atom": 100}, {"atoms": "Ge6–O9", "group": "O", "length_ang": 1.721, "bond_order": 0.98, "charge": -1.0, "hydrogen_bonds_accepted": 2, "angle_from_the_leaving_atom": 114}]}, {"point": "saddle 1", "what": "Between the two ends of its descents, Ge6–O10 forms and H15 moves from O10 to O1.", "unstable_mode_per_cm": "765i", "that_mode_mostly_changes": ["O1–H15", "O10–H15"], "free_energy_at_25_C_kJ_per_mol": {"ωB97M-V": 12.5, "PBE0-D3(BJ)": 9.6, "r²SCAN-D4": -4.9, "LC-ωPBE-D3(BJ)": 19.8, "ωB97M-V in C-PCM": -4.0}, "energy_without_thermal_terms_by_ωB97M-V_kJ_per_mol": -75.2, "centre": "Ge6", "centre's_charge": 1.72, "centre's_neighbours": [{"atoms": "Ge6–O5", "group": "O(Ge), which leaves", "length_ang": 1.786, "bond_order": 0.73, "charge": -0.95, "hydrogen_bonds_accepted": 0}, {"atoms": "Ge6–O7", "group": "OH", "length_ang": 1.791, "bond_order": 0.74, "charge": -0.87, "hydrogen_bonds_accepted": 1, "angle_from_the_leaving_atom": 125}, {"atoms": "Ge6–O8", "group": "OH", "length_ang": 1.782, "bond_order": 0.77, "charge": -0.87, "hydrogen_bonds_accepted": 0, "angle_from_the_leaving_atom": 117}, {"atoms": "Ge6–O9", "group": "OH", "length_ang": 1.831, "bond_order": 0.66, "charge": -0.87, "hydrogen_bonds_accepted": 1, "angle_from_the_leaving_atom": 93}, {"atoms": "Ge6–O10", "group": "OH(O)", "length_ang": 2.314, "bond_order": 0.24, "charge": -0.48, "hydrogen_bonds_accepted": 0, "angle_from_the_leaving_atom": 81}], "other_changing_bonds": [{"atoms": "O1–H15", "length_ang": 1.218, "bond_order": 0.42}, {"atoms": "O10–H15", "length_ang": 1.215, "bond_order": 0.42}]}, {"point": "intermediate 1", "what": "an adduct", "molecules": "Ge₂H₇O₉⁻ + 3 H₂O", "free_energy_at_25_C_kJ_per_mol": {"ωB97M-V": -19.6, "PBE0-D3(BJ)": -13.6, "r²SCAN-D4": -27.0, "LC-ωPBE-D3(BJ)": -8.2, "ωB97M-V in C-PCM": -38.0}, "energy_without_thermal_terms_by_ωB97M-V_kJ_per_mol": -113.3, "centre": "Ge6", "centre's_charge": 1.71, "centre's_neighbours": [{"atoms": "Ge6–O5", "group": "O(Ge), which leaves", "length_ang": 1.879, "bond_order": 0.56, "charge": -0.95, "hydrogen_bonds_accepted": 1}, {"atoms": "Ge6–O7", "group": "OH", "length_ang": 1.826, "bond_order": 0.68, "charge": -0.86, "hydrogen_bonds_accepted": 1, "angle_from_the_leaving_atom": 90}, {"atoms": "Ge6–O8", "group": "OH", "length_ang": 1.821, "bond_order": 0.68, "charge": -0.85, "hydrogen_bonds_accepted": 1, "angle_from_the_leaving_atom": 91}, {"atoms": "Ge6–O9", "group": "OH", "length_ang": 1.81, "bond_order": 0.71, "charge": -0.89, "hydrogen_bonds_accepted": 0, "angle_from_the_leaving_atom": 91}, {"atoms": "Ge6–O10", "group": "O(O)", "length_ang": 1.933, "bond_order": 0.53, "charge": -0.56, "hydrogen_bonds_accepted": 0, "angle_from_the_leaving_atom": 176}]}, {"point": "saddle 2", "what": "Between the two ends of its descents, Ge6–O5 breaks.", "unstable_mode_per_cm": "63i", "that_mode_mostly_changes": ["O5–Ge6"], "free_energy_at_25_C_kJ_per_mol": {"ωB97M-V": 26.6, "PBE0-D3(BJ)": 23.4, "r²SCAN-D4": 10.9, "LC-ωPBE-D3(BJ)": 35.1, "ωB97M-V in C-PCM": 10.2}, "energy_without_thermal_terms_by_ωB97M-V_kJ_per_mol": -69.2, "centre": "Ge6", "centre's_charge": 1.73, "centre's_neighbours": [{"atoms": "Ge6–O5", "group": "O(Ge), which leaves", "length_ang": 2.63, "bond_order": 0.13, "charge": -0.96, "hydrogen_bonds_accepted": 2}, {"atoms": "Ge6–O7", "group": "OH", "length_ang": 1.788, "bond_order": 0.75, "charge": -0.88, "hydrogen_bonds_accepted": 0, "angle_from_the_leaving_atom": 166}, {"atoms": "Ge6–O8", "group": "OH", "length_ang": 1.779, "bond_order": 0.77, "charge": -0.86, "hydrogen_bonds_accepted": 1, "angle_from_the_leaving_atom": 87}, {"atoms": "Ge6–O9", "group": "OH", "length_ang": 1.774, "bond_order": 0.78, "charge": -0.86, "hydrogen_bonds_accepted": 0, "angle_from_the_leaving_atom": 73}, {"atoms": "Ge6–O10", "group": "O(O)", "length_ang": 1.828, "bond_order": 0.69, "charge": -0.53, "hydrogen_bonds_accepted": 0, "angle_from_the_leaving_atom": 78}]}, {"point": "the products' complex", "molecules": "GeH₅O₆⁻ + GeH₄O₄ + 2 H₂O", "free_energy_at_25_C_kJ_per_mol": {"ωB97M-V": -14.2, "PBE0-D3(BJ)": -11.4, "r²SCAN-D4": -24.3, "LC-ωPBE-D3(BJ)": -5.6, "ωB97M-V in C-PCM": -24.8}, "energy_without_thermal_terms_by_ωB97M-V_kJ_per_mol": -108.2, "centre": "Ge6", "centre's_charge": 1.71, "centre's_neighbours": [{"atoms": "Ge6–O5", "group": "OH(Ge), which leaves", "length_ang": 4.872, "bond_order": 0, "charge": -0.91, "hydrogen_bonds_accepted": 0}, {"atoms": "Ge6–O7", "group": "OH", "length_ang": 1.88, "bond_order": 0.59, "charge": -0.87, "hydrogen_bonds_accepted": 1}, {"atoms": "Ge6–O8", "group": "OH", "length_ang": 1.81, "bond_order": 0.72, "charge": -0.89, "hydrogen_bonds_accepted": 0}, {"atoms": "Ge6–O9", "group": "OH", "length_ang": 1.828, "bond_order": 0.66, "charge": -0.84, "hydrogen_bonds_accepted": 1}, {"atoms": "Ge6–O11", "group": "O(O)", "length_ang": 1.933, "bond_order": 0.51, "charge": -0.52, "hydrogen_bonds_accepted": 1}, {"atoms": "Ge6–O12", "group": "OH", "length_ang": 1.819, "bond_order": 0.68, "charge": -0.85, "hydrogen_bonds_accepted": 1}]}], "barrier": {"at_25_C_kJ_per_mol": {"ωB97M-V": 46.1, "PBE0-D3(BJ)": 37.0, "r²SCAN-D4": 38.0, "LC-ωPBE-D3(BJ)": 43.4, "ωB97M-V in C-PCM": 48.3}, "range_over_the_methods_kJ_per_mol": 11.3, "that_range_as_percent_of_ωB97M-V's_barrier": 24, "by_ωB97M-V_it_runs": "from intermediate 1 to saddle 2", "its_parts_by_ωB97M-V_kJ_per_mol": {"energy_in_a_vacuum": 33.6, "the_continuum": 10.4, "zero_point_energy": -0.9, "thermal_enthalpy": -3.5, "minus_T_times_entropy": 6.5}, "the_same_rise_by_the_structures'_B3LYP-D4_kJ_per_mol": 33.1}, "rates": [{"celsius": 25, "barrier_by_ωB97M-V_kJ_per_mol": 46.1, "log10_of_the_rate_per_second_with_1_mol_per_L_of_etchant": {"ωB97M-V": 4.7, "PBE0-D3(BJ)": 6.3, "r²SCAN-D4": 6.1, "LC-ωPBE-D3(BJ)": 5.2, "ωB97M-V in C-PCM": 4.3}, "log10_of_the_dilute_rate_constant_from_the_separate_reactants_by_ωB97M-V_L_per_mol_s": 8.1}, {"celsius": 80, "barrier_by_ωB97M-V_kJ_per_mol": 47.2, "log10_of_the_rate_per_second_with_1_mol_per_L_of_etchant": {"ωB97M-V": 5.9, "PBE0-D3(BJ)": 7.2, "r²SCAN-D4": 7.1, "LC-ωPBE-D3(BJ)": 5.5, "ωB97M-V in C-PCM": 5.6}}], "net_reaction": {"about": "That bond's reaction with the neutral reagent, between separate molecules in the continuum with no explicit water, each at 1 mol/L but for water, which is pure. Against eight measured equilibria, ωB97M-V's net reactions are 28 kJ/mol (109%) too favourable for the four in which HF replaces a borate's OH, and 6 (47%) off on average for the rest.", "smiles": "OO + [OH][Ge]([OH])([OH])[O][Ge]([OH])([OH])[OH] >> O[O][Ge]([OH])([OH])[OH] + [OH][Ge]([OH])([OH])[OH]", "free_energy_at_25_C_kJ_per_mol": {"ωB97M-V": 13.9, "PBE0-D3(BJ)": 15.0, "r²SCAN-D4": 10.6, "LC-ωPBE-D3(BJ)": 16.6, "CCSD(T)": 13.1, "ωB97M-V in C-PCM": 16.8}, "energy_without_thermal_terms_by_ωB97M-V_kJ_per_mol": 24.0}, "other_saddles_or_held_points": {"about": "These are the structures' own B3LYP-D4 energies, with no thermal terms, above the reactants' complex. None is on the paths above.", "list": [{"between": ["intermediate 1", "an adduct"], "is_a_saddle": true, "energy_kJ_per_mol": 40.1, "changing_bonds_ang": ["Ge–O 2.80"]}, {"between": ["the reactants' complex", "an adduct"], "is_a_saddle": true, "energy_kJ_per_mol": 42.7, "changing_bonds_ang": ["O–H 1.28", "Ge–O 2.07", "O–H 1.16"]}, {"between": ["the products' complex", "an adduct"], "is_a_saddle": true, "energy_kJ_per_mol": 53.3, "changing_bonds_ang": ["O–Ge 2.60"]}, {"between": ["the products' complex", "an adduct"], "is_a_saddle": true, "energy_kJ_per_mol": 65.2, "changing_bonds_ang": ["O–Ge 2.06", "O–H 1.32", "Ge–O 2.02", "O–H 1.54", "O–H 1.03", "O–H 1.12"]}, {"between": ["an adduct", "an adduct"], "is_a_saddle": true, "energy_kJ_per_mol": 68.5, "changing_bonds_ang": ["O–H 1.48", "O–H 1.49", "O–H 1.04", "O–H 1.20", "O–H 1.04", "O–H 1.22"]}]}, "starts_in_the_search": 10241, "series": ["Ge–OGe(OH)₃, with OH or F on the centre, in which what changes is the number of F groups on the centre", "Ge(OH)₃ bound to a bridge or a halogen, in which what changes is the group that leaves", "M(OH)₃–OM(OH)₃, in which what changes is the element M", "Ge(OH)₃–OGe(OH)₃ with each etchant"], "structures_ang": {"the separate cluster": ["O -1.713 0.677 0.645", "Ge -0.489 -0.357 1.429", "O 0.066 0.239 2.997", "O -1.063 -1.975 1.843", "O 0.837 -0.387 0.258", "Ge 0.955 0.186 -1.424", "O 2.352 1.255 -1.607", "O -0.570 0.955 -1.904", "O 1.410 -1.136 -2.508", "H -2.595 0.633 1.051", "H 0.411 1.146 2.950", "H -1.401 -2.460 1.071", "H 2.268 2.072 -1.087", "H -1.192 0.974 -1.143", "H 0.725 -1.821 -2.571"], "the reactants' complex": ["O 0.476 -0.094 2.070", "Ge 1.596 0.989 1.221", "O 3.030 1.128 2.259", "O 0.885 2.602 1.083", "O 2.091 0.337 -0.345", "Ge 1.158 -0.395 -1.699", "O 1.348 -2.168 -1.543", "O 2.205 0.062 -3.082", "O -0.473 0.144 -1.798", "O -2.535 -1.264 -1.221", "O -2.422 -1.636 0.169", "O -1.241 2.261 -0.535", "O 0.043 -2.492 0.861", "O -2.192 0.661 1.506", "H 0.412 -0.999 1.663", "H 3.658 1.795 1.936", "H 0.097 2.587 0.475", "H 0.913 -2.458 -0.706", "H 1.777 -0.121 -3.933", "H -1.662 -0.760 -1.421", "H -2.437 -0.759 0.659", "H -1.598 2.923 -1.145", "H -0.926 1.472 -1.097", "H 0.002 -3.297 1.399", "H -0.892 -2.288 0.592", "H -2.020 1.325 0.800", "H -1.290 0.446 1.833"], "saddle 1": ["O 1.755 0.324 -1.309", "Ge 1.189 -1.206 -0.687", "O 1.419 -1.430 1.066", "O 1.942 -2.636 -1.437", "O -0.571 -1.262 -1.001", "Ge -1.752 0.011 -0.586", "O -1.419 1.385 0.514", "O -3.010 0.368 -1.798", "O -2.717 -1.090 0.513", "O -0.385 1.238 -1.993", "O -0.413 2.636 -1.617", "O 0.733 1.103 2.103", "O 2.547 2.269 0.369", "O -0.883 -2.402 2.119", "H 0.726 0.851 -1.691", "H 0.613 -1.869 1.460", "H 2.047 -2.532 -2.397", "H -0.642 1.236 1.127", "H -2.632 0.915 -2.506", "H -3.393 -0.607 1.013", "H -0.746 2.555 -0.691", "H 1.389 1.642 1.599", "H 1.007 0.184 1.891", "H 3.465 2.116 0.637", "H 2.332 1.528 -0.263", "H -1.585 -1.972 1.571", "H -1.013 -3.354 1.994"], "intermediate 1": ["O -2.073 -1.176 -1.216", "Ge -0.531 -0.557 -1.854", "O -0.856 0.705 -3.065", "O 0.286 -1.864 -2.732", "O 0.499 0.066 -0.566", "Ge 0.584 1.777 0.206", "O 0.355 2.541 -1.436", "O -0.838 1.405 1.282", "O 2.229 1.438 0.878", "O 0.698 3.590 0.866", "O 0.619 3.627 2.313", "O 0.641 -3.854 -0.886", "O -1.929 -1.037 1.519", "O 0.702 -2.048 1.171", "H -2.091 -1.163 -0.225", "H -0.507 1.546 -2.684", "H 0.437 -2.640 -2.132", "H 0.226 3.501 -1.370", "H -0.918 2.087 1.969", "H 2.476 0.520 0.683", "H 1.535 3.444 2.591", "H 1.507 -4.286 -0.929", "H 0.686 -3.265 -0.088", "H -1.573 -0.110 1.532", "H -2.725 -1.030 2.071", "H 0.769 -1.253 0.587", "H -0.209 -1.964 1.515"], "saddle 2": ["O -0.206 0.268 2.835", "Ge 0.712 -0.304 1.418", "O 2.393 -0.174 1.967", "O 0.280 -2.045 1.131", "O 0.319 0.466 -0.086", "Ge -1.645 -0.493 -1.550", "O -2.797 -0.911 -2.851", "O -2.062 -1.509 -0.152", "O -0.130 -0.864 -2.397", "O -2.152 1.253 -1.352", "O -1.676 1.962 -0.181", "O 2.306 1.639 -1.394", "O 4.117 0.042 -0.132", "O -2.814 0.396 1.854", "H -1.167 0.319 2.607", "H 3.038 -0.159 1.211", "H 0.299 -2.581 1.940", "H -3.721 -0.795 -2.579", "H -1.257 -1.848 0.319", "H 0.577 -0.560 -1.795", "H -0.767 1.501 -0.025", "H 1.533 1.255 -0.884", "H 2.378 2.558 -1.097", "H 4.202 -0.769 -0.655", "H 3.533 0.638 -0.670", "H -2.727 -0.397 1.285", "H -2.562 1.113 1.232"], "the products' complex": ["O -2.135 -4.079 -0.496", "Ge -1.361 -2.519 -0.125", "O -2.557 -1.308 -0.604", "O 0.132 -2.405 -1.076", "O -1.053 -2.539 1.620", "Ge 0.031 1.505 -0.872", "O -1.466 0.821 -1.782", "O 0.093 3.070 -1.778", "O 1.039 0.097 -1.458", "O 1.448 3.208 0.887", "O 1.625 2.012 0.096", "O -0.898 1.472 0.691", "O 2.736 0.134 1.713", "O 0.113 -0.307 2.520", "H -1.701 -4.823 -0.048", "H -2.140 -0.521 -1.064", "H 0.454 -1.469 -1.191", "H -1.247 0.588 -2.698", "H -0.672 3.137 -2.371", "H 1.963 0.162 -1.170", "H 2.382 0.829 1.100", "H 1.742 3.908 0.277", "H -1.817 1.207 0.529", "H 1.075 -0.270 2.314", "H 3.077 -0.561 1.131", "H -0.585 -1.715 1.944", "H -0.275 0.367 1.911"]}, "run_times": ["search by a learned potential (OrbMol-v2) plus a model of solvation (27 atoms): 768 s on 32 vCPUs (AMD EPYC).", "convergence of saddles, with the descents to their ends, by B3LYP-D4 in C-PCM water, in PySCF, 7 runs (27 atoms): 584 to 1,109 s each on 16 vCPUs (AMD EPYC, Intel Xeon).", "relaxation of the lowest candidates by B3LYP-D4 in C-PCM water, in PySCF, 3 runs (27 atoms): 481 to 688 s each on 16 vCPUs (AMD EPYC, Intel Xeon).", "vibrations by B3LYP-D4 in C-PCM water, in PySCF, 5 runs (27 atoms): 796 to 971 s each on 32 vCPUs (AMD EPYC, Intel Xeon).", "def2-TZVPD single points in PySCF, in four functionals in SMD water, and in ωB97M-V also in C-PCM and a vacuum, 8 runs (27 atoms): 673 to 1,393 s each on 8 vCPUs (AMD EPYC, Intel Xeon).", "search by a learned potential (OrbMol-v2) plus a model of solvation, 2 runs (12 to 15 atoms): 130 to 329 s each on 16 vCPUs (AMD EPYC).", "relaxation of the lowest candidates by B3LYP-D4 in C-PCM water, in PySCF (15 atoms): 366 s on 8 vCPUs (Intel Xeon).", "vibrations by B3LYP-D4 in C-PCM water, in PySCF (15 atoms): 256 s on 16 vCPUs (AMD EPYC).", "relaxation of the lowest candidates by B3LYP-D4 in C-PCM water, in PySCF, 4 runs (4 to 12 atoms): 19 to 139 s each on 4 vCPUs (AMD EPYC, Intel Xeon).", "vibrations by B3LYP-D4 in C-PCM water, in PySCF, 4 runs (4 to 12 atoms): 13 to 181 s each on 4 vCPUs (AMD EPYC).", "search by a learned potential (OrbMol-v2) plus a model of solvation, 3 runs (4 to 10 atoms): 60 to 198 s each on 4 vCPUs (AMD EPYC, Intel Xeon).", "def2-TZVPD single points in PySCF, in four functionals in SMD water, and in ωB97M-V also in C-PCM and a vacuum, 5 runs (4 to 15 atoms): 22 to 336 s each on 4 vCPUs (AMD EPYC, Intel Xeon)."]}